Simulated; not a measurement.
{"formula": "PbF2", "space_group": "Fm-3m", "property": "sound speeds, the Debye temperature, and rough estimates of the thermal conductivity", "method": {"name": "Christoffel's equation for sound, starting from the crystal as relaxed in PBE", "program": "dft", "run_in": "PBE", "by_quantity": ["Debye temperature, longitudinal speed of sound, transverse speed of sound: PBE, from the elastic constants"], "in_general": "The elastic constants, from strained cells in the ground state's own method, give the speeds and the Debye temperature. Cahill's model gives the conductivity of a glass, and Slack's formula a rough one for the crystal, with no scattering calculated and the anharmonicity guessed from Poisson's ratio. In our test on 51 measured crystals, with r²SCAN's elastic constants, Slack's was typically off by a factor of 2.6, either way. The ground state's own program gives the stresses. Our own scripts fit the elastic constants to them, and apply the published formulas."}, "values": {"longitudinal_sound_speed_of_a_polycrystal_in_km/s": 3.58, "shear_sound_speed_of_a_polycrystal_in_km/s": 1.73, "Debye_mean_of_the_sound_speeds_in_km/s": 1.94, "highest_sound_speed_in_any_direction_in_km/s": 3.69, "lowest_sound_speed_in_any_direction_in_km/s": 1.63, "acoustic_impedance_of_a_polycrystal_in_MRayl": 27.0, "Debye_temperature_from_the_elastic_constants_in_K": 221, "least_lattice_thermal_conductivity_at_300_K_by_Cahill's_model_in_W/(m_K)": 0.54, "lattice_thermal_conductivity_at_300_K_by_Slack's_formula_in_W/(m_K)": 2.5}, "structure": {"cell": {"a": 6.001}, "sites": [["Pb", "4a", 0, 0, 0], ["F", "8c", 0.25, 0.25, 0.25]], "relaxed_in": "PBE", "starting_structure": "a measured one from the Crystallography Open Database"}, "notes_on_the_results": {"notes": ["Sound, from the elastic constants by the DFT code's PBE: in a polycrystal 3.58 km/s lengthwise and 1.73 in shear, from a bulk modulus of 66.6 GPa, a shear modulus of 22.6 GPa and a density of 7.54 g/cm³. Its acoustic impedance is 27.0 MRayl.", "The three waves' speeds in km/s are 3.69, 1.63 and 1.63 along a. Over all directions they range from 1.63 to 3.69.", "Debye temperature: 221 K, from a mean speed of 1.94 km/s, which is over the single crystal's directions and weights the slowest waves most.", "Cahill's model gives 0.54 W/(m K) at 300 K for the conductivity that its lattice would have as a glass, which is roughly the least that it could have.", "Slack's formula gives 2.5 W/(m K) at 300 K, for 3 atoms in the primitive cell and a Grüneisen parameter of 2.11, which is only guessed from Poisson's ratio, 0.35. No scattering of phonons was calculated."]}, "run_times": {"this_calculation": ["PBE relaxation in a fixed cell for the elastic constants, 2 runs (3 atoms, 7×7×7 k-mesh, 3 steps): 7 to 10 s each on 4 vCPUs (Intel Xeon)."]}}